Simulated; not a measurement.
{"formula": "BiSbTe3", "space_group": "P2/m", "property": "surface energy and band edges", "of": {"face": "(0 0 1)", "termination": "2 Te, with BiSb at 1.70 Å beneath it as cut"}, "method": {"name": "r²SCAN+rVV10 on a slab, with HSE06 for the band edges that are marked so", "program": "dft", "known_error": "In our tests on ten faces, ionisation energies were on average 0.4 eV off in HSE06 and 0.8 in r²SCAN, and up to 1.1 and 1.7 too low (MgO), and seven faces' affinities 0.3 and 0.4 eV off on average, and up to 0.9 and 1.2; the surface energy is untested."}, "notes": ["Layers, chains or molecules can stay where the learned potential left them, with forces under the limit, so the outer atoms' moves are unsure.", "The cut breaks no bond between nearest neighbours.", "The slab is bare and stoichiometric. A learned potential (PET-OMat) chose its cut and starting positions, from which r²SCAN+rVV10 relaxed it, with its middle held. A reconstruction may have been missed.", "The remaining notes are on the crystal's structure and ground state.", "The ground state's two gaps alone don't show whether spin–orbit coupling has inverted the bands.", "Without spin–orbit coupling, the gap in r²SCAN+rVV10 of a compound of Pb, Bi or Po can be far wider than the real one, as it is in PbTe and Bi₂Te₃.", "With spin–orbit coupling a gap in r²SCAN+rVV10 is usually too narrow, unless the bands are inverted, so it needn't be nearer the real one than the gap without."], "caution": "Some of these results are doubtful; see the notes after them.", "values": {"surface_energy_J_per_m2": 0.16, "cleavage_energy_meV_per_A2": 20.0, "ionisation_energy_eV": 4.89, "electron_affinity_eV": 4.43, "ionisation_energy_hse06_eV": 5.0, "electron_affinity_hse06_eV": 4.37, "gap_at_face_eV": 0.47, "tensile_surface_stress_averaged_over_directions_N_per_m": 0.2, "outer_atoms_move_out_from_slab_middle_A": {"Te": -0.01}}, "structure": {"cell": {"a": 7.521, "b": 4.338, "c": 10.715, "beta": 103.49}, "sites": [["Bi", "2m", 0.3964, 0, 0.1946], ["Sb", "2n", 0.1015, 0.5, 0.8087], ["Te", "1a", 0, 0, 0], ["Te", "1e", 0.5, 0.5, 0], ["Te", "2m", 0.207, 0, 0.6467], ["Te", "2n", 0.2762, 0.5, 0.3593]], "relaxed_in": "r²SCAN+rVV10", "starting_structure": "an ordered model of a disordered alloy, made by putting other elements into a structure from the Materials Project or the Crystallography Open Database and relaxing it with the learned potential PET-OMat", "slab": {"atoms": 20, "thickness_A": 20.8, "surface_cell": {"a": 4.34, "b": 7.52, "gamma": 90.0}}}, "ground_state": {"method": "r²SCAN+rVV10", "program": "dft", "energy_above_hull_meV_per_atom": 0, "magnetic_order": "none"}, "notes_on_the_results": {"notes": ["The values leave out spin–orbit coupling, which takes the crystal's gap from 0.47 to 0.10 eV, and can move both band edges. If it inverts the bands, the real face may have states that cross the gap."]}, "run_times": {"this_property": ["The learned potential PET-OMat, first guess at the structure, which DFT may not use (10 atoms): 7 s on 4 vCPUs (AMD EPYC).", "The learned potential PET-OMat, screening and relaxations of candidate slabs (at most 128 atoms, 15 faces): 2.9 min on 16 vCPUs (AMD EPYC).", "r²SCAN+rVV10 relaxation in a fixed cell, 2 runs (18 k-points, cell with vacuum, 4 steps): 9 s (10 atoms) and 19 s (20 atoms) on 16 vCPUs (AMD EPYC).", "r²SCAN+rVV10 single point, 2 runs (10 atoms, cell with vacuum): 12 s (12 k-points) and 13 s (28 k-points) on 4 vCPUs (AMD EPYC).", "r²SCAN+rVV10 single point, 2 runs: 7 s (10 atoms, 112 k-points) and 15 s (20 atoms, 28 k-points, cell with vacuum) on 16 vCPUs (AMD EPYC).", "r²SCAN+rVV10 single point with band energies (20 atoms, 28 k-points, bands at 26 k-points, cell with vacuum): 27 s on 16 vCPUs (AMD EPYC).", "r²SCAN+rVV10 single point with band energies, 2 runs (10 atoms, bands at 1 k-point): 10 s (50 k-points) and 11 s (70 k-points) on 4 vCPUs (AMD EPYC).", "HSE06 single point with band energies (10 atoms, 50 k-points, bands at 7 k-points): 38 s on 16 vCPUs (AMD EPYC).", "HSE06 single point (10 atoms, 12 k-points, cell with vacuum): 2.4 min on 16 vCPUs (AMD EPYC).", "Together these used 2.0 vCPU-hours."]}}